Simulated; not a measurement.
{"formula": "Sc4PTeSe2", "space_group": "P2/m", "property": "optical response and colour of a metal", "method": {"name": "r²SCAN", "program": "dft", "known_error": "In our tests on 21 metals, its reflectance near 633 nm missed the measured one by 4 percentage points in the median, but by 19 to 28 in copper, TiN and AuAl₂, and in an earlier test by 38 in VN."}, "notes": ["The spectrum is that of independent particles, without local fields or spin–orbit coupling. The free electrons' damping isn't calculated, but taken as 0.1 eV. The transitions between bands are smeared by 0.1 eV, and their lifetimes, which would smooth peaks and dips, are left out.", "A reflectance is a flat surface's at normal incidence, and the colour is that of its mirror reflection in daylight. They and ε are means over polarisations. The film is free-standing and has that mean ε, and the sunlight is AM1.5G. The sphere is far smaller than the wavelength, and a value for a range is a mean over photon energy. The dip is the lowest clear local minimum from 390 to 750 nm, and its place is only rough.", "The lowest plasmon is taken as the first energy at which ε₁ rises through zero with an ε₂ under 2, or under 5 if that zero is sharp. The strongest peak of energy loss can lie far higher. Over 8 eV ε₁ often grazes zero, so the plasmon can be many eV wide, and another zero could have counted. Its energy hasn't been tested against measurement."], "values": {"unscreened_plasma_energy_of_free_electrons_eV": 3.45, "least_unscreened_plasma_energy_over_polarisations_eV": 2.57, "polarisation_of_plasmon_and_onset": "in the direction in which the crystal conducts best", "lowest_plasmon_eV": 17.86, "interband_onset_eV": null, "reflectance_percent": {"450 nm": 25, "550 nm": 24, "633 nm": 30, "650 nm": 31}, "permittivity_at_633_nm": {"ε1": 1.1, "ε2": 6.1}, "dip_in_reflectance": {"wavelength_nm": 560, "reflectance_percent": 24}, "interband_ε2": {"0.5 eV": 34, "0.75 eV": 8.7, "1 eV": 5.9, "1.25 eV": 9.4, "1.5 eV": 13, "2 eV": 5.7, "3 eV": 5.5, "5 eV": 8.9}, "colour_CIELAB": {"L*": 57, "a*": 4, "b*": 0, "C*": 4}, "sunlight_absorbed_by_an_opaque_piece_percent": 57, "daylight_through_a_10_nm_film_percent": 58, "width_of_hyperbolic_range_eV": 0.54, "absorption_of_a_small_sphere_in_water_um2_per_um3": {"400 to 700 nm": 17, "700 to 1350 nm": 14}, "mean_interband_ε2_from_800_to_2500_nm": 11}, "structure": {"cell": {"a": 6.743, "b": 3.889, "c": 6.884, "beta": 109.25}, "sites": [["Sc", "2m", 0.2536, 0, 0.7856], ["Sc", "2n", 0.2349, 0.5, 0.2189], ["P", "1a", 0, 0, 0], ["Te", "1f", 0, 0.5, 0.5], ["Se", "1e", 0.5, 0.5, 0], ["Se", "1g", 0.5, 0, 0.5]], "relaxed_in": "r²SCAN", "starting_structure": "a calculated one from the Alexandria database"}, "ground_state": {"method": "r²SCAN", "program": "dft", "energy_above_hull_meV_per_atom": 60, "magnetic_order": "none"}, "notes_on_the_results": {"notes": ["The free electrons' plasma energy is 3.45 eV (3.8 along a, 3.8 along b and 2.6 perpendicular to the ab plane). The plasmon is given for light polarised in the direction in which the crystal conducts best. That polarisation's ε₁ first rises through zero at 1.76 eV, but with an ε₂ of 4.7 that is too damped to count as a plasmon. With such a loss a zero counts only if its width is under a fifth of its energy, and this one's width is 0.86 eV. The lowest zero that is sharp, or has little loss, is the plasmon at 17.86 eV.", "Up to 8 eV, the mean ε₂ of the transitions between bands has local peaks of 13 at 1.4 eV and 9.5 at 4.8 eV. For light polarised in the direction in which the crystal conducts best, the ε₂ of the transitions between bands is already over 1 at 0.3 eV, the lowest energy that is looked at, so no onset is given. A clear window, in which it stays under 1 just above the plasmon, is looked for only where the plasmon lies under 5 eV.", "At 633 nm, by axis, ε is 0.29 + 8.8i nearly perpendicular to the ab plane, 1.4 + 4.9i along b and 1.6 + 4.6i at 5° from a. Depending on the polarisation, the reflectance runs from 24 to 39%, a contrast of 15 points.", "Between 0.5 and 5 eV, a small sphere of it in water absorbs with its most prominent peak at 1.64 eV, where its cross-section for each volume is 23 μm² per μm³ and ε is −1.6 + 4.9i for the polarisation that absorbs most. By 5 eV that cross-section has risen further, to 45. The sphere's plasmon needs ε₁ near −3.5 and a small ε₂.", "From 0.73 eV to 1.27 eV the crystal is hyperbolic: ε₁ is negative for one polarisation and positive for another, and in both larger in size than ε₂. The loss matters least at 0.96 eV, where ε is −19 + 6.6i along b and 14 + 4.9i perpendicular to the ab plane. Its lower end is set by the positive ε₁, and just beyond it ε is 4.4 + 4.5i perpendicular to the ab plane. Its upper end is set by the negative ε₁, and just beyond it ε is −5.3 + 5.6i along b."]}, "run_times": {"this_property": ["r²SCAN single point with independent-particle optics (8 atoms, 336 k-points, 84-point k-mesh for the optics, 118 bands, k·p interpolation between the k-points): 73 s on 4 vCPUs (AMD EPYC)."]}}